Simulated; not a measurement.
{"formula": "MgZr4", "space_group": "I4/m", "property": "optical response and colour of a metal", "method": {"name": "r²SCAN", "program": "dft", "known_error": "In our tests on 21 metals, its reflectance near 633 nm missed the measured one by 4 percentage points in the median, but by 19 to 28 in copper, TiN and AuAl₂, and in an earlier test by 38 in VN."}, "notes": ["The spectrum is that of independent particles, without local fields or spin–orbit coupling. The free electrons' damping isn't calculated, but taken as 0.1 eV. The transitions between bands are smeared by 0.1 eV, and their lifetimes, which would smooth peaks and dips, are left out.", "A reflectance is a flat surface's at normal incidence, and the colour is that of its mirror reflection in daylight. They and ε are means over polarisations. The film is free-standing and has that mean ε, and the sunlight is AM1.5G. The sphere is far smaller than the wavelength, and a value for a range is a mean over photon energy. The dip is the lowest clear local minimum from 390 to 750 nm, and its place is only rough.", "These are the figures of the magnetic order that is given, and can change much with that order. The plasma energy and colour can be far off if the moments are false.", "The lowest plasmon is taken as the first energy at which ε₁ rises through zero with an ε₂ under 2, or under 5 if that zero is sharp. The strongest peak of energy loss can lie far higher. Over 8 eV ε₁ often grazes zero, so the plasmon can be many eV wide, and another zero could have counted. Its energy hasn't been tested against measurement."], "caution": "The crystal's structure or ground state is in some doubt; see the notes after the results.", "structure": {"cell": {"a": 7.227, "c": 4.385}, "sites": [["Mg", "2a", 0, 0, 0], ["Zr", "8h", 0.1891, 0.3875, 0]], "relaxed_in": "r²SCAN", "starting_structure": "a calculated one from the Alexandria database"}, "values": {"unscreened_plasma_energy_of_free_electrons_eV": 2.96, "least_unscreened_plasma_energy_over_polarisations_eV": 2.87, "polarisation_of_plasmon_and_onset": "none, as they are those of the mean ε", "lowest_plasmon_eV": 15.3, "interband_onset_eV": null, "reflectance_percent": {"450 nm": 54, "550 nm": 58, "633 nm": 61, "650 nm": 62}, "permittivity_at_633_nm": {"ε1": -6.7, "ε2": 22}, "dip_in_reflectance": {"wavelength_nm": 420, "reflectance_percent": 53}, "interband_ε2": {"0.5 eV": 81, "0.75 eV": 66, "1 eV": 56, "1.25 eV": 39, "1.5 eV": 31, "2 eV": 21, "3 eV": 16, "5 eV": 6.4}, "plasmonic_quality_−ε1/ε2_at_633_nm": 0.3, "colour_CIELAB": {"L*": 81, "a*": 1, "b*": 4, "C*": 4}, "sunlight_absorbed_by_an_opaque_piece_percent": 37, "daylight_through_a_10_nm_film_percent": 23, "width_of_hyperbolic_range_eV": 0.0, "absorption_of_a_small_sphere_in_water_um2_per_um3": {"400 to 700 nm": 15, "700 to 1350 nm": 4.2}, "mean_interband_ε2_from_800_to_2500_nm": 53}, "ground_state": {"method": "r²SCAN", "program": "dft", "energy_above_hull_meV_per_atom": 66, "magnetic_order": "ferromagnetic", "kind_of_order_is_decided_in_this_method": false}, "notes_on_the_results": {"notes": ["The free electrons' plasma energy is 2.96 eV (2.9 across c and 3.1 along c). The mean ε₁ first rises through zero at 0.47 eV, but with an ε₂ of 92 that is too damped to count as a plasmon. The lowest zero that is sharp, or has little loss, is the plasmon at 15.30 eV.", "The mean ε₂ of the transitions between bands is already over 1 at 0.3 eV, the lowest energy that is looked at, so no onset is given. A clear window, in which it stays under 1 just above the plasmon, is looked for only where the plasmon lies under 5 eV.", "At 633 nm, by axis, ε is −9.7 + 23i across c and −0.53 + 20i along c. Depending on the polarisation, it reflects 65% across c and 55% along c, a contrast of 10 points.", "The absorption of a small sphere of it in water has no strong, clear peak between 0.5 and 5 eV, but rises to 84 μm² per μm³ by 5 eV. The sphere's plasmon needs ε₁ near −3.5 and a small ε₂.", "From 0.54 eV to 0.98 eV, ε₁ is negative for one polarisation and positive for another, and that is the widest of several such stretches. But to count as hyperbolic it has to be larger in size than ε₂ in both, and no such range is 0.05 eV wide. Within that stretch it comes nearest at 0.65 eV, where ε is 7.4 + 73i across c and −8.5 + 85i along c.", "The remaining notes are on the crystal's structure and ground state.", "The magnetic order is undecided, since the lowest states are too close to rank with confidence. DFT often gives a metal weak moments that the real one lacks, so this one's may not be real."]}, "run_times": {"this_property": ["r²SCAN single point with independent-particle optics (5 atoms, 768 k-points, 384-point k-mesh for the optics, 84 bands, k·p interpolation between the k-points, spin-polarised): 83 s on 4 vCPUs (AMD EPYC)."]}}